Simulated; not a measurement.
{"formula": "ZrRuPtIn", "space_group": "I-4m2", "property": "Bader charges", "method": {"name": "r²SCAN, with Bader's analysis of the density", "program": "our DFT code", "known_error": "In our tests on over 100 crystals, our DFT code's and VASP's mean charges of an element differed by 0.01 e in the median, and by about 0.3 e at most, in perchlorates, where our DFT code's match a calculation with all the electrons."}, "notes": ["A Bader charge is not an oxidation state: in a salt it's usually smaller, and in an alloy it also counts how the atoms share the space.", "Our own script averages the atoms' charges, and gives any maximum of the density on a bond between two like atoms of a non-metal or metalloid to those atoms.", "Electrons between the atoms, as in an electride, count as an atom's unless the density has a maximum there.", "The values leave out spin–orbit coupling."], "structure": {"cell": {"a": 4.356, "c": 7.27}, "sites": [["Zr", "2a", 0, 0, 0], ["Ru", "2c", 0, 0.5, 0.25], ["Pt", "2d", 0, 0.5, 0.75], ["In", "2b", 0, 0, 0.5]], "relaxed_in": "r²SCAN", "starting_structure": "a calculated one from the Alexandria database"}, "values": {"mean_charges_e": {"Zr": 1.71, "Ru": -0.82, "Pt": -1.38, "In": 0.49}, "mean_basin_volumes_Å3": {"Zr": 12.6, "Ru": 19.1, "Pt": 21.7, "In": 15.6}}, "ground_state": {"method": "r²SCAN", "program": "our DFT code", "energy_above_hull_meV_per_atom": 29, "magnetic_order": "none"}, "run_times": {"this_property": ["Our DFT code, r²SCAN single point with Bader charges (4 atoms, 15×15×15 k-mesh): 32 s on 4 vCPUs (AMD EPYC)."]}}